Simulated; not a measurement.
{"formula": "FeIn2TeO8", "space_group": "Cmmm", "property": "orbital make-up of the electronic states", "method": {"name": "r²SCAN+U (U = 2.5 eV on Fe), with Löwdin's projections of the states", "program": "our DFT code", "known_error": "In our tests on eleven compounds of Cr to Ni, VASP's U, which acts on other orbitals than our DFT code's, gave the d states 1 to 9 points more of the valence edge, in one made the lowest empty state another band's, and moved the d states' centre up by up to 0.4 eV and the anion's p down by up to 0.6 in the five where those were compared, while another choice of orbitals often changes a share by 10 to 60% of itself."}, "notes": ["Our DFT code projects the states on free atoms' orbitals, made orthogonal by Löwdin's method, and our own script averages over energy, so counts and shares are approximate.", "A shell's centre is the mean energy of the middle 80% of its filled states, over all its element's atoms, and its marks are the means around their 10% and 90% points. Its count includes its share of the bonds, so a formally empty shell has one too.", "What a shell has below the lowest energy that is counted, as in the 2s bands of N, O and F, is left out, so its count can be short.", "Energies are from the Fermi level, and states are counted down to −12 eV, or −17 for In 5s and Te 5s. A shell may have gaps between its marks, so its centre is a mean and needn't be a level. Weight in a distant band can pull a mark far out, and the centre too.", "The U lowers the filled states of the shell that it acts on and raises the empty ones, so these figures depend on its size.", "Densities of states are of both spins, and are converged to about 5%, except beside narrow peaks and in dips. Those at the Fermi level are averaged over about 0.1 eV, so beside a steep edge they take in its tail.", "The rest of the states lies in shells that aren't named, such as most elements' outer s, or in no orbital, as between the atoms. Most metals' empty p shells aren't projected on, so their neighbours' counts and shares take in part of that weight.", "These states are calculated without spin–orbit coupling, which would split In 5p and Te 5p.", "The remaining notes are on the crystal's structure and ground state.", "r²SCAN+U can choose the wrong magnetic order, or give one to a crystal that really has none."], "caution": "The crystal's structure or ground state is in some doubt; see the notes after the results.", "values": {"filled_shells": {"Fe 3d": {"electrons_per_atom": 5.6, "centre_eV": -5.69, "lower_mark_eV": -6.8, "upper_mark_eV": -2.1}, "In 5s": {"electrons_per_atom": 0.5, "centre_eV": -5.23, "lower_mark_eV": -7.3, "upper_mark_eV": -2.7}, "In 5p": {"electrons_per_atom": 0.7, "centre_eV": -3.64, "lower_mark_eV": -6.5, "upper_mark_eV": -1.5}, "Te 5s": {"electrons_per_atom": 0.7, "centre_eV": -9.54, "lower_mark_eV": -11.4, "upper_mark_eV": -8.3}, "Te 5p": {"electrons_per_atom": 1.2, "centre_eV": -5.42, "lower_mark_eV": -6.7, "upper_mark_eV": -3.5}, "O 2p": {"electrons_per_atom": 4.9, "centre_eV": -2.42, "lower_mark_eV": -5.7, "upper_mark_eV": -0.5}}, "states_at_the_fermi_level_per_eV_per_atom": 0.11, "mean_states_per_eV_per_atom_in_ranges_from_the_fermi_level": {"−1.5 to 0 eV": 0.87, "−0.3 to 0 eV": 0.41, "0 to 0.3 eV": 0.064, "0 to 1.5 eV": 0.056}, "shares_at_the_fermi_level_percent": {"O 2p": 87, "Fe 3d": 8, "In 5p": 1, "In 5s": 1, "the rest": 3}, "states_at_the_fermi_level_per_eV_per_atom_of_its_element": {"Fe 3d": 0.11, "In 5s": 0.004, "In 5p": 0.005, "Te 5s": 0.002, "Te 5p": 0.003, "O 2p": 0.14}}, "structure": {"cell": {"a": 6.522, "b": 6.863, "c": 6.331}, "sites": [["Fe", "2a", 0, 0, 0], ["In", "4l", 0, 0.5, 0.2462], ["Te", "2d", 0, 0, 0.5], ["O", "4g", 0.2806, 0, 0], ["O", "4h", 0.2909, 0, 0.5], ["O", "8n", 0, 0.1815, 0.2627]], "relaxed_in": "r²SCAN+U (U = 2.5 eV on Fe)", "starting_structure": "a calculated one from the Alexandria database"}, "ground_state": {"method": "r²SCAN+U", "program": "our DFT code", "energy_above_hull_meV_per_atom": 124, "magnetic_order": "antiferromagnetic"}, "notes_on_the_results": {"notes": ["Within 1.5 eV of the Fermi level the density of states, per eV and atom and averaged over about 0.1 eV, is highest (1.34) at −0.65 eV. It stays above half of that from −1.43 to −0.38 eV. Within 1.5 eV of the Fermi level it is lowest (0.000) at the upper end of that range.", "The remaining notes are on the crystal's structure and ground state.", "The electrons with a U may settle in several states, and this is the lowest that a search found in this cell.", "The ground state's Fermi level lies about 1.1 eV below a gap of about 0.9 eV, with 2 holes between them for every 24 atoms.", "The crystal comes out as a metal with its U, which suits insulators: a U favours moments, and an order of charges or orbitals that would open a gap can be missed."]}, "run_times": {"this_property": ["Our DFT code, r²SCAN+U single point with density of states (24 atoms, 192 k-points, 1,176-point k-mesh for the density of states, spin-polarised): 67 s on 16 vCPUs (AMD EPYC)."]}}